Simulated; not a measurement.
{"step": "Al(C2H5)(CH3)* → Al(CH3)* + C2H5*", "face": "Al₃Ti(110)", "about": "Part of a network of reactions for the thermal atomic layer deposition of Al3Ti on itself. The slab was cut from the crystal at rev-vdW-DF2's lattice (a = 3.833, c = 8.610 Å), and is 8.1 Å thick, with its lowest 57% of atoms held and Al outermost. In rev-vdW-DF2 it had the lowest surface energy of 23 endings of 9 low-index faces that aren't polar, each in its smallest cell, at chemical potentials midway between those of the film's equilibria with its two neighbouring solids. In rev-vdW-DF2's tests of this slab with Cl, CO and an adatom, a finer k-mesh than the energies' moved an energy of adsorption by up to 0.03 eV (1.9%), a wider cell (where the site was the same) by 0.007 eV (0.5%), and more held layers by 0.07 eV (4.5%), where the percentages are of those energies' mean size.", "method": "Plane-wave PAW DFT in our DFT code. rev-vdW-DF2 made the structures and vibrations, from starts that learned potentials proposed, and r²SCAN+rVV10, optB88-vdW and RPBE are single points on those structures. optB88-vdW is close kin to rev-vdW-DF2, so their agreement shows little, and RPBE has no dispersion, so it binds large fragments too weakly. A star marks what is adsorbed. Each fragment is alone in its cell on a clean face, where a film that grows is crowded and rough. Energies are electronic, with no zero-point energy unless they say so. The slab is Al66Ti18, with its lowest 48 atoms held, in a cell of 1.40 nm² by 25 Å, with a dipole correction. Its k-mesh is 2×2 shifted for structures and 3×3 shifted for energies, which are extrapolated from a Gaussian smearing of 0.2 eV. Each energy had a search for lower electronic states. rev-vdW-DF2's also tested for a magnet, and the other methods have spin only where it found one. Wavenumbers are with the slab held still, so by the reduced mass the stretch of a bond to one of its atoms is too low, by up to about half where that atom is much the lighter. Reactants and products are each at their lowest found, and apart, from runs that aren't among those timed here. Atoms count as bonded within 1.22 times the sum of their covalent radii plus 0.1 Å, and hollows of different stacking aren't told apart.", "search": "The learned potential PET-MAD began 18 scans and 40 guesses with the bonds half made, and refined the lowest, which it also tried at 24 other places. Another learned potential climbed from 32 copies of the lowest tops. DFT tried 2 of the lowest paths, and a lower one may exist. Moves between sites and conformers are taken to be faster than the step. One calculator jumped between all these structures, which is the likely cause of any warning on its trajectory's energy.", "known_errors": ["Against 15 barriers of small molecules on Ru, Rh, Ir and NiAl, derived from measurements (three are those of functionals that match molecular beams, one of them RPBE), the mean absolute error was 0.41 eV (46% of the mean size) in rev-vdW-DF2, 0.50 (55%) in r²SCAN+rVV10, 0.35 (39%) in optB88-vdW and 0.16 (18%) in RPBE. On average rev-vdW-DF2 put the 7 from the gas 0.56 eV (77%) too low, the 5 splittings on the surface 0.29 eV (31%) too low and the 3 recombinations 0.28 eV (22%) too high. In rev-vdW-DF2, 29 differences between them of over 0.2 eV (0.87 on average) were 58% off, and 86% had the right sign. So rev-vdW-DF2 missed our pass mark (0.2 eV and 25%, with differences under 50% off and 85% right in sign). RPBE met it. Trends between faces are barely tested. No measured case had a halogen, a precursor or a large ligand, or was on Mo or a silicide.", "In all 26 whole reactions that were checked against tabulated enthalpies (of metal halides, carbonyls and RuO₄), all four methods put the way from the gaseous precursor to the film too far uphill, by a mean 1.6 to 1.9 eV a molecule (47% to 57% of the mean size). Their spread doesn't show this error, and how it's shared among the steps is unknown.", "A random 162 steps were searched again on PET-MAD alone, about three times as hard and from another seed. In rev-vdW-DF2 its top was over 0.1 eV lower (about 14% of a typical barrier) in 24, and that much higher in 11. Only 10 of the lower ones were converged saddles that lead to the products, and those were at most 0.5 eV lower.", "As a test of the program alone, VASP made r²SCAN+rVV10 single points on the same structures for 1099 steps of smaller fragments without spin. Its barriers differed from our DFT code's by a mean 0.004 eV (0.6% of their mean size), and by at most 0.03."], "outcome": "On the lowest proposed path DFT found no saddle, and its start relaxed straight to the products. The top is no stationary point: DFT relaxed it with its reacting coordinates held where PET-MAD's path was highest, and with springs on any other bond within the adsorbate that was about to part.", "top_above_the_reactants_eV": {"optB88-vdW": 0.05, "RPBE": 0.09}, "reaction_energy_eV": {"rev-vdW-DF2": 0.01, "r²SCAN+rVV10": 0.03, "optB88-vdW": 0.03, "RPBE": -0.07, "range": "0.10 eV, of values near zero (0.02 eV without RPBE)", "signs": "too near zero to tell"}, "rates": {"about": "By transition-state theory, at kT/h over the highest in free energy of the top and the two sides, with no tunnelling, diffusion or count of equivalent paths. Where two fragments meet, a constant is per site, and is to be multiplied by both coverages. The adsorbate's atoms vibrate harmonically on a rigid slab, with imaginary modes and those under 50 cm⁻¹ raised to that, which understates the entropy of what is loosely bound.", "°C": [200, 300, 400], "forward": {"rev-vdW-DF2_zero_point_change_to_the_top_eV": -0.01, "rev-vdW-DF2_prefactor_over_the_top_at_300_°C_per_s": "1.4e+12", "log10_rate_constant_per_s": {"rev-vdW-DF2": [12.0, 12.0, 12.0], "r²SCAN+rVV10": [12.4, 12.4, 12.4], "optB88-vdW": [11.6, 11.7, 11.8], "RPBE": [11.3, 11.4, 11.5], "range": [1.1, 1.0, 0.9], "range_without_RPBE": [0.8, 0.7, 0.6]}}, "backward": {"rev-vdW-DF2_zero_point_change_to_the_top_eV": 0.0, "rev-vdW-DF2_prefactor_over_the_top_at_300_°C_per_s": "3.8e+11", "log10_rate_constant_per_s": {"rev-vdW-DF2": [11.5, 11.5, 11.5], "r²SCAN+rVV10": [12.1, 12.0, 11.9], "optB88-vdW": [11.3, 11.3, 11.4], "RPBE": [9.8, 10.1, 10.3], "range": [2.3, 1.9, 1.6], "range_without_RPBE": [0.8, 0.7, 0.5]}}}, "in_rev-vdW-DF2": {"apart": {"Al(C2H5)(CH3)*": "Al to 4 Al and 1 Ti", "Al(CH3)*": "Al to 4 Al and 1 Ti", "C2H5*": "C to 1 Al"}, "along_the_path": {"top": {"eV_against_the_top_on_the_structures_mesh": 0.0, "parting_Al1–C2_Å": 2.47, "bonded": "Al to 4 Al and 1 Ti; C to 1 Al"}, "after": {"eV_against_the_top_on_the_structures_mesh": -0.11, "parting_Al1–C2_Å": 3.27, "bonded": "Al to 4 Al and 1 Ti; C to 1 Al"}}, "at_the_top": {"bonds_to_the_slab_Å": {"Al1–Ti(s)": [2.63], "Al1–Al(s)": [2.67, 2.83, 3.03, 3.12], "C2–Al(s)": [2.11]}, "own_bonds_Å": {"Al1–C2": 2.47, "C2–C5": 1.53, "Al1–C9": 1.98}, "bader_charge_e": -0.63, "bader_charges_e": {"Al1": 0.89, "C2": -0.78, "C5": 0.03, "C9": -0.71}, "work_function_eV": {"clean": 4.3, "with_it": 4.1}, "d_band_centre_of_the_bonded_atoms_when_clean_eV": 1.23, "largest_move_of_a_slab_atom_Å": 0.22, "wavenumbers_cm-1": "47i 39 56 76 102 140 152 169 202 219 262 379 526 602 630 666 870 929 973 1155 1177 1194 1366 1383 1394 1405 1424 1445 2881 2903 2920 2923 2957 2972 2986 3015", "structure_Å": "Al1 0.00 0.00 1.35; C2 1.28 -1.88 2.31; H3 1.50 -2.97 2.32; H4 0.32 -1.84 2.86; C5 2.37 -1.13 3.08; H6 3.36 -1.26 2.60; H7 2.46 -1.49 4.12; H8 2.20 -0.04 3.12; C9 -0.62 0.66 3.11; H10 -1.73 0.69 3.10; H11 -0.31 0.06 3.97; H12 -0.28 1.69 3.27; Ti(s) -0.08 0.21 -1.28; Al(s) -1.47 -1.96 -0.06; Al(s) 1.31 2.37 -0.02; Al(s) 1.36 -2.00 0.20; Al(s) -1.45 2.38 -0.05"}}, "notes": ["Another path has a saddle in rev-vdW-DF2, at +0.11 eV from this top.", "In r²SCAN+rVV10 the top lies below the reactants or the products, so the barrier is only the rise to the higher of those."], "run_times": ["a search for a fragment's poses with the learned potential PET-MAD (96 atoms): 987 s on 16 vCPUs (Intel Xeon).", "a search for a step's saddles with the learned potential PET-MAD (96 atoms): 1,581 s on 16 vCPUs (Intel Xeon).", "rev-vdW-DF2 search for a saddle and its ends in our DFT code, with the learned potential PET-MAD choosing the steps, 2 runs (96 atoms): 104 to 1,584 s each on 16 vCPUs (AMD EPYC, Intel Xeon).", "rev-vdW-DF2 relaxation of a slab in our DFT code (84 atoms): 22 s on 16 vCPUs (AMD EPYC).", "rev-vdW-DF2 single point on a slab in our DFT code, with a search for lower electronic states, 3 runs (84 to 96 atoms): 16 to 603 s each on 16 vCPUs (AMD EPYC, Intel Xeon).", "r²SCAN+rVV10 single point on a slab in our DFT code, with a search for lower electronic states, 2 runs (84 to 96 atoms): 87 to 161 s each on 16 vCPUs (AMD EPYC, Intel Xeon).", "optB88-vdW single point on a slab in our DFT code, with a search for lower electronic states, 2 runs (84 to 96 atoms): 23 to 71 s each on 16 vCPUs (AMD EPYC, Intel Xeon).", "RPBE single point on a slab in our DFT code, with a search for lower electronic states, 2 runs (84 to 96 atoms): 21 to 40 s each on 16 vCPUs (AMD EPYC, Intel Xeon).", "searches for saddles and their ends with a learned potential, and not DFT (96 atoms): 24 s on one shared H100.", "rev-vdW-DF2 force constants of an adsorbate by finite differences in our DFT code, 2 runs (96 atoms): 1,148 to 1,767 s each on 16 vCPUs (Intel Xeon)."]}